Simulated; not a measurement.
{"formula": "RaPdO2", "space_group": "Cmcm", "property": "spin–orbit splittings at the band edges", "method": {"name": "r²SCAN with spin–orbit coupling", "program": "dft", "known_error": "In our tests on 11 semiconductors with no atom heavier than tellurium, r²SCAN's split-off energies were typically 5% under the measured ones (in Carrier and Wei, arXiv:cond-mat/0403409), while its gaps are usually too narrow, and its spin splittings have had only one test against measurement (Sakano et al., arXiv:1205.3005)."}, "notes": ["The bands, and so the gap, were made self-consistent with spin–orbit coupling, with no atom moved.", "The crystal has an inversion, which with time reversal keeps every level twofold, so no band's spins are split.", "Coordinates of k are in the reciprocal axes of the conventional cell.", "The remaining notes are on the crystal's structure and ground state.", "Nearly all the compounds of Ra from which the hull is built are copies of like elements' compounds, so a missing competing phase is likelier than usual."], "caution": "The crystal's structure or ground state is in some doubt; see the notes after the results.", "structure": {"cell": {"a": 5.95, "b": 9.453, "c": 5.306}, "sites": [["Ra", "4c", 0, 0.3458, 0.25], ["Pd", "4a", 0, 0, 0], ["O", "8g", 0.2267, 0.083, 0.25]], "relaxed_in": "r²SCAN", "starting_structure": "a guess, made by putting other elements into another crystal's structure, with its cell estimated from like compounds, by learned potentials and a fit to DFT's volumes"}, "values": {"r²SCAN_gap_without_the_coupling_eV": 1.01, "r²SCAN_gap_with_the_coupling_eV": 1.01, "valence_top_at": "Γ", "conduction_bottom_at": "near k = (0.5, 0.5, 0.33)", "valence_spin_splitting_meV": 0, "valence_spin_splitting_coefficient_α_eV_Å": 0, "conduction_spin_splitting_meV": 0, "conduction_spin_splitting_coefficient_α_eV_Å": 0}, "ground_state": {"method": "r²SCAN", "program": "dft", "energy_above_hull_meV_per_atom": 0, "magnetic_order": "none"}, "notes_on_the_results": {"notes": ["Without the coupling, neither edge is a threefold level that lies clear of the other bands, so no split-off energy is given.", "The remaining notes are on the crystal's structure and ground state.", "In our tests on compounds of Rh, Ir, Pd, Pt or Au with oxygen or a halogen, so narrow a gap in r²SCAN was typically 45 to 65% narrower than HSE06's, which may itself be too wide."]}, "run_times": {"this_property": ["r²SCAN+SOC single point with band energies (8 atoms, 72 k-points, with a search for the band edges over many further k-points): 1.9 min on 16 vCPUs (Intel Xeon)."]}}